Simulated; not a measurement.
{"formula": "C15H8BrCl2FO", "space_group": "Pc", "property": "effective masses", "method": {"name": "r²SCAN+rVV10 without spin–orbit coupling or phonons, as the bare bands' conductivity masses, averaged over each edge's carriers at 300 K", "program": "The DFT code and BoltzTraP2 26.3.1"}, "notes": ["A carrier's mass is the harmonic mean over directions.", "The distance to the next band is the least at one k-point, among the states within 0.1 eV of the edge.", "Values are capped at 50 mₑ. A heavier mass is only rough, and the interpolation's noise can make it far too light.", "Coordinates of k are in the reciprocal axes of the conventional cell.", "The remaining notes are on the crystal's structure and ground state.", "In a crystal of molecules, the gap in r²SCAN+rVV10 was typically 35 to 45% narrower than by G₀W₀ in our tests."], "structure": {"cell": {"a": 6.586, "b": 14.245, "c": 7.399, "beta": 95.31}, "sites": [["C", "2a", 0, 0.0061, 0], ["C", "2a", 0.0916, 0.1846, 0.5496], ["C", "2a", 0.1226, 0.2867, 0.5952], ["C", "2a", 0.1898, 0.0206, 0.5812], ["C", "2a", 0.234, 0.1153, 0.6049], ["C", "2a", 0.2907, 0.3367, 0.5201], ["C", "2a", 0.3766, 0.3035, 0.3742], ["C", "2a", 0.5465, 0.3051, 0.0959], ["C", "2a", 0.5412, 0.3374, 0.2752], ["C", "2a", 0.7037, 0.3304, 0.994], ["C", "2a", 0.7006, 0.3952, 0.3501], ["C", "2a", 0.8626, 0.3862, 0.071], ["C", "2a", 0.8601, 0.4183, 0.2485], ["C", "2a", 0.8586, 0.0629, 0.4427], ["C", "2a", 0.9022, 0.1569, 0.468], ["H", "2a", 0.3009, 0.0321, 0.1283], ["H", "2a", 0.3057, 0.2392, 0.319], ["H", "2a", 0.4241, 0.2604, 0.0373], ["H", "2a", 0.7059, 0.3065, 0.8554], ["H", "2a", 0.7032, 0.4195, 0.4886], ["H", "2a", 0.7875, 0.2088, 0.4254], ["H", "2a", 0.988, 0.4038, 0.9921], ["H", "2a", 0.9835, 0.462, 0.3076], ["O", "2a", 1.007, 0.3241, 0.6927], ["Br", "2a", 0.3564, 0.4527, 0.6342], ["Cl", "2a", 0.4659, 0.1445, 0.7207], ["Cl", "2a", 0.9386, 0.123, 0.9752], ["F", "2a", 0.6762, 0.0379, 0.363]], "relaxed_in": "r²SCAN+rVV10", "starting_structure": "a measured one from the Crystallography Open Database"}, "values": {"electron_mass_mₑ": 8.1, "electron_masses_by_direction_mₑ": {"along [10−1]": 3.2, "at 7° from [101]": 30, "along b": 34}, "electron_density_of_states_mass_mₑ": 10, "effective_density_of_conduction_states_at_300_K_per_cm3": 7.9e+20, "conduction_bottom_at": "near k = (0.36, 0.02, 0.39)", "distance_to_the_next_conduction_band_eV": 0.0, "hole_mass_mₑ": 6.4, "hole_masses_by_direction_mₑ": {"at 21° from a": 2.6, "at 18° from [101]": 13, "along b": "over 50"}, "hole_density_of_states_mass_mₑ": 7.8, "effective_density_of_valence_states_at_300_K_per_cm3": 5.4e+20, "valence_top_at": "zone-boundary point k = (0, 0.5, 0)", "distance_to_the_next_valence_band_eV": 0.0}, "ground_state": {"method": "r²SCAN+rVV10", "program": "dft", "energy_above_hull_meV_per_atom": 278, "magnetic_order": "none"}, "notes_on_the_results": {"notes": ["Holes, whose edge lies at the zone-boundary point k = (0, 0.5, 0): 2.56 mₑ at 21° from a, 13.2 at 18° from [101] and 1300 along b, with a harmonic mean of 6.42. Their density-of-states mass, with all bands and valleys, is 7.75 mₑ. At the edge's own wavevector, the next band lies 0.07 eV lower. Among the states within 0.1 eV of the edge, that vertical distance falls to zero.", "The remaining notes are on the crystal's structure and ground state.", "Its volume ends 5% smaller than in the measured structure from which it began. The calculation leaves out thermal and zero-point expansion."], "on_the_method": {"known_error": "We have no test on crystals of molecules or on bands as narrow as its electrons' and holes', whose masses depend strongly on the functional, and whose real carriers often hop as small polarons."}}, "run_times": {"this_property": ["r²SCAN+rVV10 single point with band energies, 6 runs (56 atoms, 18 k-points): from 19 s (bands at 2 k-points) to 3.8 min (bands at 320 k-points) on 16 vCPUs (Intel Xeon), summing to 9.8 min.", "BoltzTraP2, band interpolation and Boltzmann transport (56 atoms, 6 bands, 215 irreducible k-points): 3 s on 4 vCPUs (AMD EPYC).", "Together these used 2.6 vCPU-hours."]}}